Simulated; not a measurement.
{"formula": "MgMnO2", "space_group": "Pmmn", "property": "band gap", "method": {"name": "HSE06, without phonons or spin–orbit coupling", "program": "dft", "known_error": "In our tests on eight chalcogenides of divalent manganese, HSE06 missed the measured gap by 0.3 eV on average, and was about 1 eV too narrow in the one oxide."}, "notes": ["Whether the gap is direct is judged in the zone of the magnetic cell, which is twice as large as the crystal's primitive cell and folds its bands.", "Excitations within a partly filled d shell can absorb light far below this gap.", "The remaining notes are on the crystal's structure and ground state.", "r²SCAN+U can choose the wrong magnetic order, or give one to a crystal that really has none."], "caution": "The crystal's structure or ground state is in some doubt; see the notes after the results.", "values": {"band_gap_eV": 3.63, "gap_type": "indirect", "least_direct_gap_eV": 3.97, "sizes_of_the_largest_moments_within_atomic_spheres_μB": {"Mn": 4.21}}, "structure": {"origin_choice": 2, "cell": {"a": 3.042, "b": 4.331, "c": 6.168}, "sites": [["Mg", "2a", 0.25, 0.25, 0.1205], ["Mn", "2a", 0.25, 0.25, 0.6278], ["O", "2b", 0.25, 0.75, 0.1133], ["O", "2b", 0.25, 0.75, 0.6402]], "relaxed_in": "r²SCAN+U (U = 1.7 eV on Mn)", "starting_structure": "a calculated one from the Open Quantum Materials Database"}, "ground_state": {"method": "r²SCAN+U", "program": "dft", "energy_above_hull_meV_per_atom": 19, "band_gap_eV": 2.79, "magnetic_order": "antiferromagnetic"}, "notes_on_the_results": {"notes": ["The remaining notes are on the crystal's structure and ground state.", "In its magnetic order, a distortion strains the crystal by up to 0.2%, which is averaged out in the structure that is given."]}, "run_times": {"this_property": ["HSE06 single point with band energies (16 atoms, 40 k-points, bands at 5 k-points, spin-polarised): 53 s on 16 vCPUs (Intel Xeon)."]}}